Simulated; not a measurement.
{"formula": "Cu2NiSiO5", "space_group": "C2/m", "property": "Bader charges", "method": {"name": "r²SCAN+U (U = 2.4 eV on Ni), with Bader's analysis of the density", "program": "our DFT code", "known_error": "In our tests on over 100 crystals, our DFT code's and VASP's mean charges of an element differed by 0.01 e in the median, and by about 0.3 e at most, in perchlorates, where our DFT code's match a calculation with all the electrons."}, "notes": ["Sites are numbered by element in the order of the structure's list, and are given only where an element's atoms differ by 0.05 e or more.", "A Bader charge is not an oxidation state: in a salt it's usually smaller, and in an alloy it also counts how the atoms share the space.", "Our own script averages the atoms' charges, and gives any maximum of the density on a bond between two like atoms of a non-metal or metalloid to those atoms.", "The remaining notes are on the crystal's structure and ground state.", "r²SCAN binds monovalent Cu in oxides too weakly against divalent Cu and the metal, by about 0.1 eV for each Cu atom in our test against measurement. So it makes Cu₂O unstable against CuO and Cu, though the real one is stable.", "r²SCAN+U can choose the wrong magnetic order, or give one to a crystal that really has none."], "caution": "The crystal's structure or ground state is in some doubt; see the notes after the results.", "structure": {"cell": {"a": 9.343, "b": 6.249, "c": 7.91, "beta": 118.78}, "sites": [["Cu", "4e", 0.25, 0.25, 0], ["Cu", "4i", 0.1122, 0, 0.1997], ["Ni", "4h", 0, 0.2624, 0.5], ["Si", "4i", 0.2719, 0, 0.648], ["O", "4i", 0.1048, 0, 0.4335], ["O", "4i", 0.1288, 0, 0.9702], ["O", "4i", 0.4353, 0, 0.6276], ["O", "8j", 0.2433, 0.2174, 0.7447]], "relaxed_in": "r²SCAN+U (U = 2.4 eV on Ni)", "starting_structure": "a calculated one from the Open Quantum Materials Database"}, "values": {"mean_charges_e": {"Cu": 1.2, "Ni": 1.36, "Si": 3.3, "O": -1.41}, "charges_of_unlike_sites_e": {"O1": -1.46, "O2": -1.11, "O3": -1.54, "O4": -1.47}, "mean_basin_volumes_Å3": {"Cu": 11.5, "Ni": 9.2, "Si": 2.9, "O": 13.2}}, "ground_state": {"method": "r²SCAN+U", "program": "our DFT code", "energy_above_hull_meV_per_atom": 42, "magnetic_order": "antiferromagnetic"}, "notes_on_the_results": {"notes": ["The remaining notes are on the crystal's structure and ground state.", "In its magnetic order, a distortion shifts atoms by up to 0.02 Å, which is averaged out in the structure that is given.", "The crystal has moments on Cu, which has no U, and in our tests on such compounds the gap in r²SCAN+U was typically a third of HSE06's."]}, "run_times": {"this_property": ["Our DFT code, r²SCAN+U single point with Bader charges (36 atoms, 96 k-points, spin-polarised): 1.7 min on 16 vCPUs (AMD EPYC)."]}}